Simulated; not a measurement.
{"formula": "C5H7N9", "space_group": "Pc", "property": "electric field gradients and quadrupole couplings", "method": {"name": "r²SCAN+rVV10", "program": "dft", "known_error": "In our tests on 74 crystals, 83 quadrupole couplings of various elements lay typically 10% from the measured ones, and within 25% four times in five, though small ones can be far off."}, "notes": ["The gradients are for atoms at rest. Vzz is the tensor's principal value of largest size. A coupling is the size of eQVzz/h, for the isotope's tabulated quadrupole moment Q (Stone, IAEA, INDC(NDS)-0833, 2021). A site's number counts its element's sites in the structure's order.", "Our tests had no ²H, and no ¹⁴N in a molecule. Where water or a CH₃, NH₃ or NH₄ group turns, a measured coupling is an average, and can be far smaller.", "The remaining notes are on the crystal's structure and ground state.", "In a crystal of molecules, the gap in r²SCAN+rVV10 was typically 35 to 45% narrower than by G₀W₀ in our tests."], "caution": "Some of these results are doubtful; see the notes after them.", "structure": {"cell": {"a": 8.734, "b": 7.221, "c": 6.778, "beta": 103.26}, "sites": [["C", "2a", 0, 0.0163, 0], ["C", "2a", 0.0343, 0.3989, 0.6049], ["C", "2a", 0.4715, 0.3255, 0.5479], ["C", "2a", 0.8915, 0.1245, 0.4242], ["C", "2a", 0.9096, 0.3137, 0.4676], ["H", "2a", 0.2868, 0.2494, 0.318], ["H", "2a", 0.309, 0.0571, 0.9597], ["H", "2a", 0.3395, 0.4577, 0.9232], ["H", "2a", 0.4475, 0.0245, 0.8318], ["H", "2a", 0.5208, 0.3983, 0.0907], ["H", "2a", 0.6304, 0.1305, 0.6848], ["H", "2a", 0.672, 0.3615, 0.7626], ["N", "2a", 0.0977, 0.1222, 0.067], ["N", "2a", 0.1403, 0.4588, 0.7215], ["N", "2a", 0.3693, 0.2035, 0.4393], ["N", "2a", 0.4082, 0.015, 0.4557], ["N", "2a", 0.4409, 0.4952, 0.0209], ["N", "2a", 0.5966, 0.2657, 0.6829], ["N", "2a", 0.6946, 0.2705, 0.2459], ["N", "2a", 0.7551, 0.1028, 0.2848], ["N", "2a", 0.7842, 0.4006, 0.3527]], "relaxed_in": "r²SCAN+rVV10", "starting_structure": "a measured one from the Crystallography Open Database"}, "values": {"sites": {"C1": {"Vzz_1e21_V_per_m2": -3.51, "asymmetry": 0.03}, "C2": {"Vzz_1e21_V_per_m2": -3.44, "asymmetry": 0.06}, "C3": {"Vzz_1e21_V_per_m2": 2.61, "asymmetry": 0.2}, "C4": {"Vzz_1e21_V_per_m2": 0.7, "asymmetry": 0.49}, "C5": {"Vzz_1e21_V_per_m2": 0.61, "asymmetry": 0.83}, "H1": {"Vzz_1e21_V_per_m2": 3.34, "asymmetry": 0.21, "isotope": "2H", "quadrupole_coupling_size_MHz": 0.231, "highest_NQR_line_MHz": 0.185}, "H2": {"Vzz_1e21_V_per_m2": 3.44, "asymmetry": 0.19, "isotope": "2H", "quadrupole_coupling_size_MHz": 0.238, "highest_NQR_line_MHz": 0.19}, "H3": {"Vzz_1e21_V_per_m2": 3.31, "asymmetry": 0.2, "isotope": "2H", "quadrupole_coupling_size_MHz": 0.229, "highest_NQR_line_MHz": 0.183}, "H4": {"Vzz_1e21_V_per_m2": 3.44, "asymmetry": 0.18, "isotope": "2H", "quadrupole_coupling_size_MHz": 0.238, "highest_NQR_line_MHz": 0.189}, "H5": {"Vzz_1e21_V_per_m2": 2.89, "asymmetry": 0.23, "isotope": "2H", "quadrupole_coupling_size_MHz": 0.2, "highest_NQR_line_MHz": 0.161}, "H6": {"Vzz_1e21_V_per_m2": 3.11, "asymmetry": 0.15, "isotope": "2H", "quadrupole_coupling_size_MHz": 0.215, "highest_NQR_line_MHz": 0.169}, "H7": {"Vzz_1e21_V_per_m2": 3.1, "asymmetry": 0.21, "isotope": "2H", "quadrupole_coupling_size_MHz": 0.214, "highest_NQR_line_MHz": 0.172}, "N1": {"Vzz_1e21_V_per_m2": -7.74, "asymmetry": 0.28, "Vzz_axis": "towards a neighbouring C", "isotope": "14N", "quadrupole_coupling_size_MHz": 3.83, "highest_NQR_line_MHz": 3.14}, "N2": {"Vzz_1e21_V_per_m2": -7.5, "asymmetry": 0.24, "Vzz_axis": "towards a neighbouring C", "isotope": "14N", "quadrupole_coupling_size_MHz": 3.71, "highest_NQR_line_MHz": 3.0}, "N3": {"Vzz_1e21_V_per_m2": -11.8, "asymmetry": 0.44, "Vzz_axis": "at 83° to the line to its nearest atom, an H", "isotope": "14N", "quadrupole_coupling_size_MHz": 5.84, "highest_NQR_line_MHz": 5.02}, "N4": {"Vzz_1e21_V_per_m2": -12.1, "asymmetry": 0.77, "Vzz_axis": "at 65° to the line to its nearest atom, an H", "isotope": "14N", "quadrupole_coupling_size_MHz": 5.98, "highest_NQR_line_MHz": 5.64}, "N5": {"Vzz_1e21_V_per_m2": -7.79, "asymmetry": 0.46, "Vzz_axis": "at 89° to the line to its nearest atom, an H", "isotope": "14N", "quadrupole_coupling_size_MHz": 3.85, "highest_NQR_line_MHz": 3.33}, "N6": {"Vzz_1e21_V_per_m2": -7.34, "asymmetry": 0.48, "Vzz_axis": "at 85° to the line to its nearest atom, an H", "isotope": "14N", "quadrupole_coupling_size_MHz": 3.63, "highest_NQR_line_MHz": 3.15}, "N7": {"Vzz_1e21_V_per_m2": -8.7, "asymmetry": 0.59, "Vzz_axis": "at 56° to its shortest bond (to N)", "isotope": "14N", "quadrupole_coupling_size_MHz": 4.3, "highest_NQR_line_MHz": 3.86}, "N8": {"Vzz_1e21_V_per_m2": -8.58, "asymmetry": 0.36, "Vzz_axis": "at 61° to its shortest bond (to N)", "isotope": "14N", "quadrupole_coupling_size_MHz": 4.24, "highest_NQR_line_MHz": 3.56}, "N9": {"Vzz_1e21_V_per_m2": -8.41, "asymmetry": 0.37, "Vzz_axis": "at 61° to its shortest bond (to N)", "isotope": "14N", "quadrupole_coupling_size_MHz": 4.16, "highest_NQR_line_MHz": 3.5}}}, "ground_state": {"method": "r²SCAN+rVV10", "program": "dft", "energy_above_hull_meV_per_atom": 252, "magnetic_order": "none"}, "notes_on_the_results": {"notes": ["By Löwdin's projections, N3's p orbital along the axis of Vzz holds 1.69 electrons, and the two across it 1.16 each on average; N4's p orbital along the axis of Vzz holds 1.79 electrons, and the two across it 1.17 each on average; N7's p orbital along the axis of Vzz holds 1.46 electrons, and the two across it 1.08 each on average. These counts move charge from anions to cations, so they compare only between sites with like neighbours, and to about 0.03 electron. In our tests such counts followed large changes of a gradient, but not always those of about 10%.", "Where the asymmetry is near 1, Vzz's sign and axis say little.", "The remaining notes are on the crystal's structure and ground state.", "Its volume ends 6% smaller than in the measured structure from which it began. The calculation leaves out thermal and zero-point expansion."]}, "run_times": {"this_property": ["r²SCAN+rVV10 single point with electric field gradients (42 atoms, 90 k-points): 21 s on 16 vCPUs (AMD EPYC).", "r²SCAN+rVV10 single point (42 atoms, 90 k-points): 33 s on 16 vCPUs (AMD EPYC).", "Together these used 14 vCPU-minutes."]}}